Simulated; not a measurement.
{"title": "A matched pair for the selective deposition of B-doped Si or SiGe: B₂H₆, with no inhibitor, on bare Si and on SiOCH", "precursor": "B₂H₆ [diborane]", "series": ["Selective deposition: each precursor, with no inhibitor, on two surfaces. The first is bare Si(100), with buckled dimers (p(2×2)), and the second is methylated amorphous SiO₂ (a model of SiOCH), with 2.8 Si–CH₃ and 1.4 OH per nm²", "Selective deposition: B₂H₆ [diborane], with no inhibitor, on two surfaces. The first is bare Si(100), with buckled dimers (p(2×2)), and the second is each member in turn"], "method": "Plane-wave PAW DFT, on periodic slabs. Learned potentials quenched any glass and proposed the poses and paths, and r²SCAN+rVV10 refined the lowest, so it gives the structures, bond lengths and charges. The other functionals' energies are single points on those structures, with hybrids only where the slab has a gap. A lower pose or path may exist, and only a few sorts of first reaction were searched.", "known_errors": "Such calculations failed our test of whether they predict a measured selectivity. A kinetic rule, which we fixed beforehand, turned their energies into a call of growth on one surface, on the other, or with no selectivity. It was right for 22 of 50 published cases (44%), where always saying “no selectivity” is right for 25. Of the 25 selective cases it got 6 and had 3 backwards, and it called 9 of the other 25 selective. Where all the functionals agreed it was right for 19 of 38. On 24 further cases it got 11, as does that same guess. This tests the slabs, the energies and that rule together, and says nothing of any one energy's accuracy. The simpler comparisons of rates that are given here weren't tested themselves, and neither they nor the methods' agreement should be read as a forecast of whether or where a film grows. Each surface is one small, ideal patch, which is taken to stay as it is. A rate is that of the most reactive site that was found, however scarce, so a face with few such sites can seem as reactive as one with many. Steps, grain boundaries, dirt, later reactions, the precursor's decomposition in the gas and the growth of nuclei are left out, so a ratio of first steps' rates isn't a film's selectivity. This method's transition states missed our check against measurements: r²SCAN+rVV10 put 18 of 19, mostly of small molecules on silicon and metals, lower against the gas than experiments do, and was off by 0.38 eV on average (76% of their mean size, or 3.7 decades in a rate at 250 °C), and rev-vdW-DF2 by 0.30 eV (59%). A second check judged r²SCAN+rVV10's mean errors by pass marks that we fixed beforehand. Its measurements are mostly of small molecules, and its desorptions mostly of weakly bound ones, near 200 K. The 55 free-energy barriers to desorption from metals were 22% off, mostly too high, which passes, but is no better than guessing one value for all (rev-vdW-DF2 was 30% off, mostly too low, and misses). Without Au and Ag r²SCAN+rVV10's error is 32%, which would miss. The 31 on bare oxides and graphite were 18% off, which passes (rev-vdW-DF2 was 29% off, and misses). The 20 prefactors of desorption were 1.5 decades off, mostly too high, which only just passes, but is no better than guessing one value for all. The 16 free-energy barriers to a first reaction on metals were 26% off, mostly too low, which misses (rev-vdW-DF2 was 26% off, mostly too low, and misses). The 14 free-energy barriers to a layer's decomposition on metals were 51% off, mostly too high, which misses, and is no better than guessing one value for all (rev-vdW-DF2 was 50% off, and misses). The worst was four times too high, in a perfect layer that left its fragments no free site, and 3 more layers gave no value. The 10 chances that a precursor reacts at a collision were 4.2 decades off, too high in 8, which misses, and is no better than guessing one value for all (rev-vdW-DF2 was 4.0 decades off, too high in 8, and misses). About half of those references are our estimates from the dose that saturates a face, whereas the calculation is for its best site. The 12 chances that H₂ or CH₄ reacts at a collision with a metal were 1.6 decades off, too high in 12, which passes (rev-vdW-DF2 was 1.0 decades off, too high in 10, and passes). The 43 full layers' densities were 27% off, which misses. On metals the outcome was right for 42 of 43 molecules that react on heating, and 18 of 27 that leave whole, which misses. Another 5 of its slowest cases hadn't ended. No rate was checked for a precursor of Mo, Ru or Hf, on a native oxide, or for any precursor on a layer. The SiOCH slab may not be in its lowest form. ", "definitions": "Energies are electronic ones, in eV, with no zero-point term. A binding energy, a top and a reaction energy count from the surface and the molecule apart, and are negative where they lie lower. A reaction's top is its highest saddle, or what stands in for one, and its products may lie higher still. Its barrier is that top above the whole molecule's bound state, as it's given. No barrier was searched between that state and the gas or a path's start, so the desorption barrier is taken as the binding's size. A reaction's values are those of the site where its path was followed, and its product may lie lower at another. A table of the fastest reaction's rates takes each method's own fastest at each temperature. A star marks what is bound to the surface, and ·H a molecule or ligand that has taken up a hydrogen.", "rates": {"about": "Rates are by transition-state theory, from each named method's energies on r²SCAN+rVV10's structures, with a value for each temperature. The spread is the range of the methods' logarithms. rev-vdW-DF2 and optB88-vdW are close kin, so their agreement shows little. Gases are ideal, with their translation, rigid rotation, symmetry number and spin. Calculated vibrations are r²SCAN+rVV10's harmonic ones, of the whole molecule and of the surface's light atoms that it engages. A small imaginary one counts as real, and any under 50 cm⁻¹ is raised to that. Every site is taken to cover 0.2 nm², to match the calculated one, to ignore its neighbours and to trap each molecule that strikes it while it's empty. Desorption follows from that by detailed balance. “At once” marks a constant over kT/h, about 10¹³ s⁻¹, where this theory fails and no spread is given. A reaction's rate is how fast an unreacted site is converted for good, if that were its only reaction. A product can fall back until its by-product leaves, or until a further step uses it up, which is assumed to take a second. Only the time that a site spends unreacted is counted, so a rate can exceed that step's. The rate includes the wait for a molecule, so it can't exceed the collisions, and methods that all reach that limit may still differ on the barrier. Tunnelling, other conformers and a weakly bound molecule's free gliding are left out, so the spread isn't the whole error. These are single steps on an ideal face, and not rates of growth.", "celsius": [400, 500, 600], "pressures_Pa": {"precursor": 10}}, "surfaces": {"bare Si": {"is": "bare Si(100), with buckled dimers (p(2×2))", "note": "The p(2×2) buckling stands in for the real face's closely related c(4×2).", "slab's_band_edges_from_the_vacuum_eV": {"r²SCAN+rVV10": {"highest_filled": -5.35, "lowest_empty": -4.9}, "HSE06-D3(BJ)": {"highest_filled": -5.51, "lowest_empty": -4.7}}}, "SiOCH": {"is": "methylated amorphous SiO₂ (a model of SiOCH), with 2.8 Si–CH₃ and 1.4 OH per nm²", "note": "This is one patch of 1.5 nm² of one glass, whose sites differ from each other and from other patches'. It has strained small rings, and hollows about 5 Å deep. Its methyls are all on top, where a real low-k film also has them inside, and often pores.", "slab's_band_edges_from_the_vacuum_eV": {"r²SCAN+rVV10": {"highest_filled": -7.73, "lowest_empty": -1.43}, "HSE06-D3(BJ)": {"highest_filled": -8.57, "lowest_empty": -1.24}}}}, "precursor_on_the_clean_surfaces": {"bare Si": {"cell": "1.18 nm², 72 atoms before the gas, 2×2 k-points and 510 eV", "doubts": ["Scissions were searched for within a row of dimers. One across the trough between two rows is given only if a pose fell that way, and its top might be lower, as one molecule's was by 0.25 eV."], "whole_molecule": {"held_by": "one of its H, which bridges to the face's Si", "shortest_distances_Å": {"its H to the face's Si": 1.87}, "its_most_stretched_bond": "B–H, by 4%", "binding_energy_eV": {"r²SCAN+rVV10": -0.42, "rev-vdW-DF2": -0.39, "optB88-vdW": -0.44, "HSE06-D3(BJ)": -0.5, "spread": "0.11 eV (26%)"}, "vibrations": "calculated", "desorption": {"log10_prefactor_per_second_at_500_C": 15.0, "log10_rate_constant_per_second": {"r²SCAN+rVV10": [12.8, 13.1, "at once"], "rev-vdW-DF2": [13.0, "at once", "at once"], "optB88-vdW": [12.7, 13.0, 13.2], "HSE06-D3(BJ)": [12.3, 12.6, 12.9], "spread": [0.7, null, null]}}}, "fastest_reaction_by_r²SCAN+rVV10_at_500_C": {"equation": "B₂H₆ → B₂H₅* + H*", "doubts": ["Some of these results are doubtful; see the notes after them."], "sort": "scission of its B–H bond", "lengths_at_its_top_Å": {"B–H, parting": 1.3, "B–Si, forming": 2.82}, "barrier_eV": {"r²SCAN+rVV10": 0.04, "rev-vdW-DF2": 0.05, "optB88-vdW": 0.07, "HSE06-D3(BJ)": 0.04, "spread": "0.03 eV"}, "top_eV": {"r²SCAN+rVV10": -0.38, "rev-vdW-DF2": -0.34, "optB88-vdW": -0.37, "HSE06-D3(BJ)": -0.46, "spread": "0.12 eV (32%)"}, "reaction_energy_eV": {"r²SCAN+rVV10": -1.95, "rev-vdW-DF2": -1.55, "optB88-vdW": -1.66, "HSE06-D3(BJ)": -1.91, "spread": "0.40 eV (21%)"}, "vibrations": "calculated", "log10_prefactor_per_second_at_500_C": 11.7, "notes_on_the_results": {"doubts": ["By r²SCAN+rVV10 at 500 °C its product mostly falls back, so its rate rests on the assumed further step, and would be higher if that is quicker.", "Its reaction energy is that of a lower form of the product, to which no way was calculated."]}}}, "SiOCH": {"cell": "1.45 nm², 109 atoms before the gas, 1×1 k-points and 540 eV", "whole_molecule": {"held_by": "1 dihydrogen bond between its H and the face's H", "shortest_distances_Å": {"its H to the face's H": 1.97}, "bader_charge_of_the_bound_molecule_e": 0.02, "binding_energy_eV": {"r²SCAN+rVV10": -0.39, "rev-vdW-DF2": -0.4, "optB88-vdW": -0.55, "HSE06-D3(BJ)": -0.47, "ωB97M-V": -0.44, "spread": "0.16 eV (41%)"}, "vibrations": "calculated", "desorption": {"log10_prefactor_per_second_at_500_C": 14.3, "log10_rate_constant_per_second": {"r²SCAN+rVV10": [12.6, 12.8, 13.0], "rev-vdW-DF2": [12.5, 12.8, 13.0], "optB88-vdW": [11.4, 11.8, 12.1], "HSE06-D3(BJ)": [12.1, 12.4, 12.6], "ωB97M-V": [12.3, 12.5, 12.7], "spread": [1.2, 1.0, 0.9]}}}, "fastest_reaction_by_r²SCAN+rVV10_at_500_C": {"equation": "O–H* + B₂H₆ → O–BH₂* + BH₃* + H₂, with further changes of bonds", "sort": "exchange of its H with the face's O–H", "lengths_at_its_top_Å": {"O–H, parting": 0.97, "B–H, parting": 1.76, "H–H, forming": 2.0, "B–O, forming": 1.77}, "barrier_eV": {"r²SCAN+rVV10": 1.1, "rev-vdW-DF2": 1.13, "optB88-vdW": 1.18, "HSE06-D3(BJ)": 1.18, "ωB97M-V": 1.16, "spread": "0.08 eV (7%)"}, "top_eV": {"r²SCAN+rVV10": 0.7, "rev-vdW-DF2": 0.73, "optB88-vdW": 0.62, "HSE06-D3(BJ)": 0.71, "ωB97M-V": 0.71, "spread": "0.11 eV (16%)"}, "reaction_energy_with_the_by_product_in_the_gas_eV": {"r²SCAN+rVV10": 0.36, "rev-vdW-DF2": 0.29, "optB88-vdW": 0.08, "HSE06-D3(BJ)": 0.46, "ωB97M-V": 0.19, "spread": "0.38 eV (106%)"}, "the_same_with_the_product_settled_to_a_lower_form_which_the_rates_do_not_use_eV": {"r²SCAN+rVV10": 0.17, "rev-vdW-DF2": 0.08, "optB88-vdW": -0.13, "HSE06-D3(BJ)": 0.25, "ωB97M-V": -0.01, "spread": "0.38 eV (224%)"}, "desorption_barrier_of_the_by_product_eV": {"r²SCAN+rVV10": 0.32, "rev-vdW-DF2": 0.28, "optB88-vdW": 0.24, "HSE06-D3(BJ)": 0.38, "ωB97M-V": 0.19, "spread": "0.19 eV (59%)"}, "vibrations": "calculated", "log10_prefactor_per_second_at_500_C": 11.8, "notes_on_the_results": {"doubts": ["Bonds other than its own changed too, and the energies include that."]}}}}, "comparison": {"about": "These are calculated steps on ideal slabs, and no forecast of whether or where a film grows, even where the methods agree. A rule that we built on such steps called 22 of 50 published cases of selective deposition rightly (44%), where always saying “no selectivity” gets 25. What follows comes from the same states as the rates above. The precursor's uptake is how often an empty site gains it for at least a second. Where the bound molecule stays that long, every collision is assumed to count, less any that a calculated saddle before that state turns back. Otherwise it's the collisions times the chance of its likeliest reaction that leaves its central atom there. It has a range where a product can fall back or carry that atom off, or where the whole molecule, if it ignored its neighbours, would fill most sites but leaves within a second, as the further step that uses that state up takes a second or no time. Where r²SCAN+rVV10 has a by-product leave within that second, its calculated exit is the further step, and gives no range.", "log10_of_the_precursor's_uptake_on_bare Si_over_that_on_SiOCH": {"r²SCAN+rVV10": [7.0, "4.5 to 6.6", "2.5 to 5.8"], "rev-vdW-DF2": ["4.3 to 7.6", "2.1 to 6.5", "0.3 to 5.7"], "optB88-vdW": ["4.4 to 7.0", "2.1 to 6.0", "0.4 to 5.2"], "HSE06-D3(BJ)": ["6.9 to 8.3", "4.3 to 7.1", "2.3 to 6.3"], "spread": [2.4, 2.2]}, "at_500_C": "By r²SCAN+rVV10, on bare Si the precursor is taken up by reacting (B₂H₆ → B₂H₅* + H*), at about 10^1 s⁻¹, or at about 10^3 s⁻¹ if that product, which can fall back, is used up at once. On bare Si that reaction may have an easier way than the one that is given, so the rate may be too low. On SiOCH the precursor is taken up by reacting (O–H* + B₂H₆ → O–BH₂* + BH₃* + H₂, with further changes of bonds), at about 10^-4 s⁻¹. Its calculated uptake is at least tenfold faster on bare Si by all 4 methods."}, "run_times": {"about": "Measured hours of all the calculations that this pair draws on, most of which other records share. A card is a GPU.", "programs": ["dft", "dft", "PET-MAD-S 1.6.0", "simple-dftd3 1.7"], "r²SCAN+rVV10": {"core_hours": 97.67}, "rev-vdW-DF2": {"core_hours": 6.16}, "optB88-vdW": {"core_hours": 11.36}, "HSE06-D3(BJ)": {"core_hours": 30.8}, "ωB97M-V": {"core_hours": 23.8, "card_hours": 0.01}, "searches, and other runs": {"core_hours": 68.56, "card_hours": 0.06}}}